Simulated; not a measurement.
{"formula": "Y3NiPd2", "space_group": "P4/mmm", "property": "relaxed structure and formation energy", "method": {"name": "r²SCAN", "program": "dft", "known_error": "On alloys and other crystals with few anions or none in our tests, it missed measured formation enthalpies by 0.05 eV per atom and volumes by 1.5% on average. Its competing phases and elements may have used any of our builds. Put on one zero, their energies agreed within 0.13 meV per atom in nine of ten, but about one magnetic run in fifty ended in another state."}, "notes": ["A learned potential took the relaxation's first steps, and DFT finished it. No distortion of lower symmetry was looked for, except any that an order of spins or orbitals brings, so the crystal may be unstable against one.", "The hull is built from a list of measured and predicted phases of these elements, in the same method. Most of those were relaxed by a learned potential and then loosely by DFT, which in a few left the potential's cell as it was.", "In our tests the cohesive energies of 22 transition metals missed by 0.4 eV per atom on average, and a compound carries its elements' errors in proportion.", "The states at the Fermi level are averaged over about 0.1 eV.", "A label such as Y1 counts that element's sites, in the structure's order.", "The formation energy is relative to hcp Y (ferromagnetic in r²SCAN, unlike the real metal; the moments lower that metal by about 40 meV per Y atom), ferromagnetic fcc Ni and fcc Pd (ferromagnetic in r²SCAN, unlike the real metal; the moments lower that metal by about 10 meV per Pd atom)."], "caution": "Some of these results are doubtful; see the notes after them.", "values": {"formation_energy_eV_per_atom": -0.692, "energy_above_hull_meV_per_atom": 46, "cohesive_energy_eV_per_atom": 4.89, "band_gap_eV": 0.0, "states_at_fermi_level_per_eV_per_atom": 0.61, "unenhanced_sommerfeld_coefficient_mJ_per_K2_per_mol_of_atoms": 1.45, "density_g_per_cm3": 7.21, "volume_Å3_per_atom": 20.66, "magnetic_order": "none", "dimensions_of_bonding": 3, "is_polar": false, "nearest_neighbours_Å": {"Y–Ni": 2.95, "Y–Pd": 3.01}, "neighbours": {"Y1": "8 Pd at 3.01 Å and 6 Y (4 at 3.45 and 2 at 3.55 Å)", "Y2": "4 Ni at 2.95 Å, 4 Pd at 3.03 Å and 6 Y (1 at 3.31, 4 at 3.45 and 1 at 3.55 Å)", "Ni": "8 Y at 2.95 Å, 2 Pd at 3.45 Å and 4 Ni at 3.45 Å", "Pd": "8 Y (4 at 3.01 and 4 at 3.03 Å), 1 Ni at 3.45 Å and 5 Pd (4 at 3.45 and 1 at 3.52 Å)"}, "lowest_mixture_of_other_formulas": [{"formula": "YPd", "space_group": "Cmcm", "share_of_atoms": 0.667, "formation_energy_eV_per_atom": -0.921, "structure_is_from": "the Materials Project"}, {"formula": "YNi", "space_group": "Pnma", "share_of_atoms": 0.333, "formation_energy_eV_per_atom": -0.374, "structure_is_from": "the Materials Project"}], "energy_above_that_mixture_meV_per_atom": 46}, "structure": {"cell": {"a": 3.45, "c": 10.414}, "sites": [["Y", "1a", 0, 0, 0], ["Y", "2g", 0, 0, 0.3412], ["Ni", "1d", 0.5, 0.5, 0.5], ["Pd", "2h", 0.5, 0.5, 0.1689]], "relaxed_in": "r²SCAN", "before_relaxation": {"source": "a calculated one from the Alexandria database", "space_group": "P4/mmm", "cell": {"a": 3.473, "c": 10.478}, "sites": [["Y", "1a", 0, 0, 0], ["Y", "2g", 0, 0, 0.3423], ["Ni", "1d", 0.5, 0.5, 0.5], ["Pd", "2h", 0.5, 0.5, 0.1685]]}}, "notes_on_the_results": {"notes": ["Another structure of this formula, one built by analogy with a form of Dy₃NiPd₂, in space group P2_1/m, lies 31 meV per atom below the crystal. That structure has a formation energy of −0.723 eV per atom and 21.5 Å³ per atom, and is listed with 12 atoms in its primitive cell. On its own mesh of k-points, that structure's gap is zero in r²SCAN.", "No lower state came from starting with parallel or opposed spins."]}, "run_times": {"relaxation_and_ground_state": ["The learned potential PET-OMat, first guess at the structure, which DFT may not use (6 atoms): 13 s on 4 vCPUs (AMD EPYC).", "r²SCAN single point, 10 runs: from 6 s (6 atoms, 256 k-points, light settings) to 36 s (12 atoms, 128 k-points, spin-polarised, light settings) on 4 vCPUs (Intel Xeon), summing to 3.0 min.", "r²SCAN relaxation (6 atoms, 324 k-points, 4 steps): 12 s on 4 vCPUs (Intel Xeon).", "r²SCAN relaxation (6 atoms, 726 k-points, 4 steps): 4 s on 16 vCPUs (AMD EPYC).", "r²SCAN single point with band energies (6 atoms, 384 k-points, bands at 168 k-points): 20 s on 4 vCPUs (Intel Xeon).", "Together these used 16 vCPU-minutes."]}}